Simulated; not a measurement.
{"title": "H* + H* → H₂(g), at the two atoms of one dimer (Si–H and Si–H) on H-covered Si(001)-2×1, with one As atom in the nearest like top site that isn't bonded to the site", "sort": "recombinative desorption", "process": "epitaxy on Si from the vapour, or its doping, pretreatment or contamination", "equation": "H* + H* → H₂(g)", "surface": "H-covered Si(001)-2×1, with one As atom in the nearest like top site that isn't bonded to the site: rows of dimers, eight to a cell. Each dangling bond bears H, except on As. The site is the two atoms of one dimer (Si and Si), which each bear H. In the equation, * marks a group on the surface.", "series": [{"series": "recombinative desorption, as a guest atom changes (reaction: H* + H* → H₂(g); crystal: Si; face: (001)-2×1; cover of the other sites: H; at the two atoms of one dimer (Si–H and Si–H))", "what_changes": "a guest atom", "here": "with one As atom in the nearest like top site that isn't bonded to the site"}, {"series": "recombinative desorption, as the cover of the other sites changes (reaction: H* + H* → H₂(g); crystal: Si; face: (001)-2×1; a guest atom: with one As atom in the nearest like top site that isn't bonded to the site; at the two atoms of one dimer (Si–H and Si–H))", "what_changes": "the cover of the other sites", "here": "H"}, {"series": "recombinative desorption, as the reaction changes (crystal: Si; face: (001)-2×1; cover of the other sites: H; site: the two atoms of one dimer; a guest atom: with one As atom in the nearest like top site that isn't bonded to the site)", "what_changes": "the reaction", "here": "H* + H* → H₂(g), at the two atoms of one dimer (Si–H and Si–H)"}, {"series": "recombinative desorption, as the site changes (reaction: H* + H* → H₂(g); crystal: Si; face: (001)-2×1; cover of the other sites: H; a guest atom: with one As atom in the nearest like top site that isn't bonded to the site)", "what_changes": "the site", "here": "at the two atoms of one dimer (Si–H and Si–H)"}], "method": {"slab": "The slab has 7 atomic layers, and was built at the bulk's r²SCAN+rVV10 lattice constants. Its lowest two layers are held, as is the underside's ending of H. The top's reconstruction and cover were chosen, and weren't tested against others. For this record DFT relaxed all but the 64 held atoms of the slab's 159 (Si₁₁₁AsH₄₇), in a periodic cell of 15.37 by 15.37 Å at 90° (2.36 nm²) that is 22.5 Å high.", "dft": "Plane-wave PAW DFT in our DFT code, with a cutoff of 510 eV (around which the plane waves fade out), the single k-point (0.25, 0.25), Gaussian smearing of 0.02 eV and a dipole correction. Each gas is one molecule in a box, at the same cutoff. Structures were converged on r²SCAN+rVV10's own forces, to 0.03 eV/Å unless a doubt says otherwise, by our optimiser, in which a learned potential only chooses the next point. Each energy is then a single point with a search for lower electronic states, magnetic ones included. The values in HSE06-D3(BJ), rev-vdW-DF2 and RPBE are such single points on r²SCAN+rVV10's structures, and not those methods' own minima or saddles. RPBE has no dispersion term, so can put a state that dispersion binds, as it does a large adsorbed molecule, far too high.", "search": "Paths were searched with the potential PET-MAD (PET-MAD-S 1.6, learned from r²SCAN without spin), with D3(BJ) added. From 3 choices of reacting atoms it relaxed 95 poses with the bonds half made, tried to climb from 2 of them to saddles, and drove the bonds from 10 other starts, and found 12 paths, repeats included. 2 of the lowest paths were then tried in DFT. The record gives one that runs downhill from the gas if there is one, and otherwise the lowest, preferring those without side reactions. Each saddle has a negative curvature in DFT, and was followed down on both sides. A lower path, or another reaction altogether, may exist.", "zero_point_terms": "They are harmonic, from the vibrations of 8 atoms at and around the reacting bonds, with all the others held. Each is for r²SCAN+rVV10's own states, and needn't suit a method whose value is between others."}, "known_errors": ["This sort of step missed our check against measurements. Against 6 measured barriers to the desorption of H₂ from Si, Ge and diamond, and of HCl and HBr from Ge, with zero-point terms added and the lowest of our mechanisms for each, r²SCAN+rVV10 was off by 0.33 eV on average (15% of their mean size), and too high in 4. On the same structures the error was 0.34 eV (15%) in HSE06-D3(BJ), 0.43 eV (19%) in rev-vdW-DF2, 0.49 eV (21%) in RPBE. Of 8 differences over 0.3 eV between those cases, r²SCAN+rVV10 had the right sign in 8, and was off by 0.63 eV (39%) on average. Most of the references rest on desorption peaks with an assumed prefactor, and are uncertain by about 15%. The largest misses, on diamond, are each for one mechanism. ", "In 94 random steps of this kind, a second search with two to four times the tries found a path more than 0.1 eV lower, or one with no barrier, in 6, where barriers averaged 1.0 eV. Six slower ones hadn't ended, and neither search can find a mechanism that wasn't among its routes.", "On our structures, mostly of non-metals, VASP's single points repeated 133 of r²SCAN+rVV10's barriers to 0.008 eV on average (1% of their mean size), and 159 reaction energies to 0.012 eV (1%). A finer k-mesh moved such values by under 0.01 eV on average (under 1%), and by 0.17 eV at most.", "Energies are electronic ones, extrapolated to no smearing, with no zero-point, thermal or entropy terms and no spin–orbit coupling. They hold for this slab and coverage, and the slab's size wasn't varied for this case."], "reacting_bonds": {"site_and_mechanism": "the two groups join and leave", "bonds_to_form": ["H158–H159"], "bonds_to_break": ["Si11–H158", "Si12–H159"], "pairs_that_the_search_drew_together": ["Si12–H158"]}, "outcome": "One saddle was found on the path.", "values": [{"quantity": "barrier", "definition": "The energy of the saddle less that of the surface before the step.", "eV": {"r²SCAN+rVV10": 2.68, "HSE06-D3(BJ)": 2.64, "rev-vdW-DF2": 2.51, "RPBE": 2.53}, "agreement": "The slab's 3 methods with dispersion span 0.17 eV, or 6% of r²SCAN+rVV10's value.", "zero_point_term_to_add_eV": {"r²SCAN+rVV10": -0.09}}, {"quantity": "reverse barrier", "definition": "The energy of the saddle less that of the path's end.", "eV": {"r²SCAN+rVV10": 0.51, "HSE06-D3(BJ)": 0.53, "rev-vdW-DF2": 0.62, "RPBE": 0.67}, "agreement": "The slab's 3 methods with dispersion span 0.11 eV, or 22% of r²SCAN+rVV10's value.", "zero_point_term_to_add_eV": {"r²SCAN+rVV10": 0.02}}, {"quantity": "reaction energy", "definition": "The energy of the products apart less that of the surface before the step. It's negative where the step releases energy. The surface after is the lowest of 3 relaxed forms.", "eV": {"r²SCAN+rVV10": 2.21, "HSE06-D3(BJ)": 2.18, "rev-vdW-DF2": 1.96, "RPBE": 1.84}, "agreement": "The slab's 3 methods with dispersion agree on the sign, and span 0.25 eV, or 11% of r²SCAN+rVV10's value. RPBE, without dispersion, has the same sign as r²SCAN+rVV10.", "zero_point_term_to_add_eV": {"r²SCAN+rVV10": -0.16}}, {"quantity": "reaction energy before anything leaves", "definition": "The energy of the path's end less that of the surface before the step.", "eV": {"r²SCAN+rVV10": 2.17, "HSE06-D3(BJ)": 2.1, "rev-vdW-DF2": 1.9, "RPBE": 1.86}, "agreement": "The slab's 3 methods with dispersion agree on the sign, and span 0.27 eV, or 12% of r²SCAN+rVV10's value. RPBE, without dispersion, has the same sign as r²SCAN+rVV10.", "zero_point_term_to_add_eV": {"r²SCAN+rVV10": -0.11}}, {"quantity": "desorption energy of what leaves", "definition": "The energy of the products apart less that of the path's end. It includes the surface's relaxation afterwards, and no barrier to it was searched for.", "eV": {"r²SCAN+rVV10": 0.04, "HSE06-D3(BJ)": 0.08, "rev-vdW-DF2": 0.06, "RPBE": -0.02}, "agreement": "The slab's 3 methods with dispersion agree on the sign, and span 0.04 eV.", "zero_point_term_to_add_eV": {"r²SCAN+rVV10": -0.04}}], "rate_constants": {"about": "log₁₀ of rates in s⁻¹ over one saddle at one site, by harmonic transition-state theory. Each takes its method's energies, and r²SCAN+rVV10's quantum vibrations of the atoms that the zero-point terms cover, with those under 50 cm⁻¹ raised to that. The spread is that of the methods with dispersion. It isn't the whole error, since tunnelling, other paths, anharmonic motion and the other atoms' entropy are left out. None is given where a barrier is too low for the theory, or from a molecule that the method binds by under 3kT. They haven't been checked against measurements, and aren't rates of growth or etching.", "tables": [{"of": "From the surface before the step over the saddle.", "rates": [{"celsius": 400, "log10_per_second": {"r²SCAN+rVV10": -6.2, "HSE06-D3(BJ)": -5.9, "rev-vdW-DF2": -4.9, "RPBE": -5.1}, "spread_in_decades": 1.3}, {"celsius": 600, "log10_per_second": {"r²SCAN+rVV10": -1.7, "HSE06-D3(BJ)": -1.4, "rev-vdW-DF2": -0.7, "RPBE": -0.8}, "spread_in_decades": 1.0}, {"celsius": 800, "log10_per_second": {"r²SCAN+rVV10": 1.2, "HSE06-D3(BJ)": 1.3, "rev-vdW-DF2": 1.9, "RPBE": 1.8}, "spread_in_decades": 0.7}, {"celsius": 1000, "log10_per_second": {"r²SCAN+rVV10": 3.1, "HSE06-D3(BJ)": 3.3, "rev-vdW-DF2": 3.8, "RPBE": 3.7}, "spread_in_decades": 0.7}]}]}, "notes": ["HSE06-D3(BJ)'s values are less sure, since the program warned of the path's end and the surface after the step (dispersion reference change)."], "states": {"about": "All of these are r²SCAN+rVV10's, unless a key names another method. An atom's number is its place in the cell, and a bonded neighbour is any atom within about 1.3 times the sum of the covalent radii, which at a saddle can be a mere contact. Energies count from the surface before the step, with any arriving gas far away. An imaginary wavenumber is from DFT's curvature along a direction that the optimiser's model gave, so its size is a lower limit. Stiff vibrations are the harmonic ones above 1300 cm⁻¹, of the atoms around the reacting bonds alone. Bader's charges are left out where their basins were doubtful, and on a slab with covalent bonds between like atoms, where their signs can mislead. Löwdin's are on another scale, and are too positive by the electrons that their orbitals miss, as their mean shows. A slab's gap and edges are those of the whole thin slab at its k-points, surface states and underside included, so they aren't the material's own. Those points omit Γ, so they can overstate even the slab's gap, and serve only to compare states. Where a molecule has no bound empty level, its LUMO is a state of its box. The dipole is the whole cell's, and is positive where its positive end is on top.", "in_order": [{"state": "the surface before the step", "is": "a minimum", "energy_eV": 0.0, "lengths_Å": {"H158–H159": 3.49, "Si11–H158": 1.49, "Si12–H159": 1.49, "Si12–H158": 3.26}, "stiff_vibrations_per_cm": [2155, 2162], "bonded_neighbours_Å": {"Si11": "H158 1.49, Si27 2.36, Si23 2.37, Si12 2.41", "Si12": "H159 1.49, Si24 2.35, Si28 2.36, Si11 2.41", "H158": "Si11 1.49", "H159": "Si12 1.49"}, "loewdin_charges_e": {"Si11": 0.14, "Si12": 0.15, "H158": -0.04, "H159": -0.04, "mean of all atoms": 0.04}, "gap_eV": {"r²SCAN+rVV10": 1.96, "HSE06-D3(BJ)": 2.42}, "band_edges_from_the_vacuum_eV": {"r²SCAN+rVV10": {"highest_filled": -5.41, "lowest_empty": -3.44}, "HSE06-D3(BJ)": {"highest_filled": -5.65, "lowest_empty": -3.24}}, "dipole_e_Å": 0.15}, {"state": "the path's start", "is": "a minimum", "energy_eV": 0.0, "lengths_Å": {"H158–H159": 3.48, "Si11–H158": 1.49, "Si12–H159": 1.49, "Si12–H158": 3.26}}, {"state": "the saddle", "is": "a saddle", "energy_eV": 2.68, "lengths_Å": {"H158–H159": 0.96, "Si11–H158": 2.13, "Si12–H159": 1.69, "Si12–H158": 1.72}, "angles_deg": {"Si11–H158–H159": 148, "Si12–H159–H158": 76}, "imaginary_wavenumber_per_cm": 832, "stiff_vibrations_per_cm": [1464, 1889], "bonded_neighbours_Å": {"Si11": "Si23 2.39, Si27 2.39, Si12 2.41", "Si12": "H159 1.69, H158 1.72, Si24 2.34, Si28 2.34, Si11 2.41", "H158": "H159 0.96, Si12 1.72", "H159": "H158 0.96, Si12 1.69"}, "loewdin_charges_e": {"Si11": -0.23, "Si12": 0.26, "H158": 0.16, "H159": 0.05, "mean of all atoms": 0.04}, "gap_eV": {"r²SCAN+rVV10": 1.63, "HSE06-D3(BJ)": 2.03}, "dipole_e_Å": 0.18}, {"state": "the path's end", "is": "a minimum", "energy_eV": 2.17, "lengths_Å": {"H158–H159": 0.74, "Si11–H158": 4.04, "Si12–H159": 3.15, "Si12–H158": 3.02}, "stiff_vibrations_per_cm": [4377], "bonded_neighbours_Å": {"Si11": "Si12 2.30, Si23 2.39, Si27 2.39", "Si12": "Si11 2.30, Si24 2.33, Si28 2.33", "H158": "H159 0.74", "H159": "H158 0.74"}, "loewdin_charges_e": {"Si11": -0.15, "Si12": 0.23, "H158": 0.04, "H159": 0.04, "mean of all atoms": 0.04}, "gap_eV": {"r²SCAN+rVV10": 1.23, "HSE06-D3(BJ)": 1.62}, "dipole_e_Å": 0.11}, {"state": "the surface after the step", "is": "a minimum", "bonded_neighbours_Å": {"Si11": "Si12 2.29, Si23 2.38, Si27 2.38", "Si12": "Si11 2.29, Si24 2.32, Si28 2.33"}, "loewdin_charges_e": {"Si11": -0.14, "Si12": 0.21, "mean of all atoms": 0.04}, "gap_eV": {"r²SCAN+rVV10": 1.16, "HSE06-D3(BJ)": 1.55}, "band_edges_from_the_vacuum_eV": {"r²SCAN+rVV10": {"highest_filled": -5.16, "lowest_empty": -4.0}, "HSE06-D3(BJ)": {"highest_filled": -5.34, "lowest_empty": -3.79}}, "dipole_e_Å": 0.09}, {"state": "the leaving gas", "is": "a molecule of H₂", "lengths_Å": {"H158–H159": 0.74}, "stiff_vibrations_per_cm": [4429], "bonded_neighbours_Å": {"H158": "H159 0.74", "H159": "H158 0.74"}, "loewdin_charges_e": {"H158": 0.04, "H159": 0.04, "mean of all atoms": 0.04}, "homo_lumo_gap_eV": {"r²SCAN+rVV10": 10.91, "HSE06-D3(BJ)": 11.49}}]}, "structures": {"about": "Positions in Å of the reacting groups and the atoms that hold them, with the vacuum along +z. The slab is periodic in its plane, so two bonded atoms may be printed a cell apart. The minima and saddles are r²SCAN+rVV10's.", "the path's start": "Si11 8.39 7.66 14.98; Si12 10.80 7.68 14.99; Si23 7.83 5.72 13.75; Si24 11.40 5.77 13.76; Si27 7.79 9.60 13.77; Si28 11.42 9.61 13.77; H158 7.85 7.65 16.37; H159 11.34 7.68 16.38", "the saddle": "Si11 8.25 7.66 15.19; Si12 10.60 7.68 14.65; Si23 7.83 5.78 13.78; Si24 11.41 5.69 13.73; Si27 7.80 9.55 13.80; Si28 11.42 9.68 13.74; H158 10.07 7.67 16.29; H159 11.03 7.67 16.28", "the path's end": "Si11 8.24 7.66 15.19; Si12 10.45 7.69 14.53; Si23 7.83 5.77 13.78; Si24 11.41 5.72 13.75; Si27 7.80 9.55 13.80; Si28 11.42 9.66 13.76; H158 11.71 7.61 17.27; H159 12.40 7.63 17.00"}, "run_times": ["relaxations with the learned potential PET-MAD and D3(BJ) (159 atoms): 24 s on 8 vCPUs (Intel Xeon).", "search for the step's paths with the learned potential PET-MAD and D3(BJ) (159 atoms): 841 s on 16 vCPUs (AMD EPYC).", "r²SCAN+rVV10 relaxation in our DFT code, with the learned potential PET-MAD choosing the steps, 4 runs (157 to 159 atoms): 75 to 129 s each on 16 vCPUs (AMD EPYC, Intel Xeon).", "r²SCAN+rVV10 single point in our DFT code, with a search for lower electronic states, 8 runs (157 to 159 atoms): 129 to 391 s each on 16 vCPUs (AMD EPYC, Intel Xeon).", "r²SCAN+rVV10 search for saddles and their ends in our DFT code, with the learned potential PET-MAD choosing the steps (159 atoms): 1,397 s on 16 vCPUs (AMD EPYC).", "r²SCAN+rVV10 relaxation of a molecule in our DFT code, with the learned potential PET-MAD choosing the steps (2 atoms): 22 s on 8 vCPUs (AMD EPYC).", "r²SCAN+rVV10 single point of a molecule in our DFT code, with a search for lower electronic states (2 atoms): 24 s on 8 vCPUs (AMD EPYC).", "rev-vdW-DF2 single point of a molecule in our DFT code, with a search for lower electronic states (2 atoms): 17 s on 8 vCPUs (Intel Xeon).", "RPBE single point of a molecule in our DFT code, with a search for lower electronic states (2 atoms): 9 s on 8 vCPUs (Intel Xeon).", "HSE06-D3(BJ) single point of a molecule in our DFT code, with a search for lower electronic states (2 atoms): 15 s on 8 vCPUs (AMD EPYC).", "rev-vdW-DF2 single point in our DFT code, with a search for lower electronic states (159 atoms): 58 s on 16 vCPUs (AMD EPYC).", "RPBE single point in our DFT code, with a search for lower electronic states (159 atoms): 81 s on 16 vCPUs (Intel Xeon).", "HSE06-D3(BJ) single point in our DFT code, with a search for lower electronic states (159 atoms): 23 s on one H200.", "rev-vdW-DF2 single points on 3 structures in our DFT code, with a search for lower electronic states (159 atoms): 220 s on 16 vCPUs (AMD EPYC).", "RPBE single points on 3 structures in our DFT code, with a search for lower electronic states (159 atoms): 224 s on 16 vCPUs (AMD EPYC).", "HSE06-D3(BJ) single points on 3 structures in our DFT code, with a search for lower electronic states (159 atoms): 54 s on one H200.", "r²SCAN+rVV10 force constants by finite differences in our DFT code, 4 runs (157 to 159 atoms): 495 to 902 s each on 16 vCPUs (AMD EPYC, Intel Xeon).", "r²SCAN+rVV10 force constants by finite differences in our DFT code (2 atoms): 45 s on 8 vCPUs (Intel Xeon)."]}